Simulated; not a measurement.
{"formula": "CoMnO4", "space_group": "C2/m", "property": "band gap", "method": {"name": "HSE06, without phonons or spin–orbit coupling", "program": "dft", "known_error": "In our tests on 44 magnetic insulators of 3d metals, HSE06 missed the measured gap, mostly an edge of absorption, by 0.7 eV on average, and was usually too wide."}, "notes": ["The least direct gap is taken within one spin.", "HSE06's band edges were sought on its k-mesh, at points where the ground state's bands lie at or near their edges, and where its own levels pointed to a narrower gap. So a place that symmetry doesn't fix is usually taken from those bands, and is only rough.", "Coordinates of k are in the reciprocal axes of the conventional cell.", "The remaining notes are on the crystal's structure and ground state.", "r²SCAN+U+rVV10 can choose the wrong magnetic order, or give one to a crystal that really has none."], "caution": "The crystal's structure or ground state is in some doubt; see the notes after the results.", "values": {"band_gap_eV": 2.42, "gap_type": "between opposite spins", "valence_top_at": "near k = (0.07, 0, −0.41)", "conduction_bottom_at": "zone-boundary point k = (0.5, 0.5, −0.5)", "least_direct_gap_eV": 2.46, "least_direct_gap_at": "zone-boundary point k = (0, 0, 0.5)", "sizes_of_the_largest_moments_within_atomic_spheres_μB": {"Mn": 2.68, "Co": 1.1}}, "structure": {"cell": {"a": 10.033, "b": 2.844, "c": 4.892, "beta": 118.9}, "sites": [["Co", "2a", 0, 0, 0], ["Mn", "2d", 0, 0.5, 0.5], ["O", "4i", 0.1075, 0, 0.4371], ["O", "4i", 0.3929, 0, 0.0571]], "relaxed_in": "r²SCAN+U+rVV10 (U = 2.3 eV on Co and 1.7 eV on Mn)", "starting_structure": "a calculated one from the Alexandria database"}, "ground_state": {"method": "r²SCAN+U+rVV10", "program": "dft", "energy_above_hull_meV_per_atom": 147, "band_gap_eV": 1.37, "magnetic_order": "ferromagnetic", "kind_of_order_is_decided_in_this_method": false}, "notes_on_the_results": {"notes": ["The valence top is in the majority spin, and the conduction bottom in the other.", "The remaining notes are on the crystal's structure and ground state.", "Another structure of this formula, one from the Materials Project in space group Cmmm, lies 54 meV per atom below the crystal.", "The magnetic order is undecided, since the lowest states are too close to rank with confidence.", "The gap depends on the order: in r²SCAN+U+rVV10 and on the same k-points, another state, with opposed spins and no net moment, has a gap that is 0.36 eV wider."]}, "run_times": {"this_property": ["HSE06 single point with band energies (6 atoms, 135 k-points, bands at 10 k-points, spin-polarised): 20 s on 16 vCPUs (AMD EPYC)."]}}